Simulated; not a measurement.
{"formula": "Ce2I3Cl2", "space_group": "C2/m", "property": "magnetic ground state among collinear orders", "method": {"name": "r²SCAN+U (U = 1 eV on Ce)", "program": "dft", "known_error": "On oxides and halides of Ce and uranium we have tested it on only two measured magnets, which are too few to give its error."}, "notes": ["The moments are spins alone, and a site's is that within a sphere whose radius is about 0.4 of its atom's shortest bond.", "The values with spin–orbit coupling rest on a further run, with no atom moved and the spins started along c. All the others leave it out. A small change in Ce's spin doesn't show that the coupling matters little.", "In our tests on UO₂, CeO₂ and CeF₃, the gap in r²SCAN+U was about 1 to 3 eV too narrow (against the measured gaps in Chen and Kaltsoyannis, J. Phys. Chem. C 126, 11426, 2022; Lukens et al., Chemical Science, 2023; and Itoh et al., Journal of Luminescence, 2009)."], "caution": "Some of these results are doubtful; see the notes after them.", "structure": {"cell": {"a": 14.405, "b": 4.364, "c": 8.359, "beta": 104.12}, "sites": [["Ce", "4i", 0.3189, 0, 0.7986], ["I", "2a", 0, 0, 0], ["I", "4i", 0.1308, 0, 0.4649], ["Cl", "4i", 0.3045, 0, 0.1509]], "relaxed_in": "r²SCAN+U (U = 1 eV on Ce)", "starting_structure": "a calculated one from the Alexandria database"}, "values": {"magnetic_order": "antiferromagnetic", "kind_of_order_is_decided_in_this_method": false, "net_moment_μB_per_formula_unit": 0.0, "site_moments_μB": {"Ce": [1.36, -1.36]}, "with_spin_orbit": {"sizes_of_spin_moments_μB": {"Ce": 1.35}}, "without_it_on_the_same_k_points": {"sizes_of_spin_moments_μB": {"Ce": 1.36}}, "list_of_orders_from_another_structure_or_filling": [{"order": "spins opposed in half of the Ce–Ce pairs at 4.40 Å, 1/4 at 4.83 Å, 1/4 at 5.36 Å, none at 5.48 Å and half at 7.03 Å", "energy_meV_per_magnetic_atom": -22}, {"order": "parallel spins", "energy_meV_per_magnetic_atom": 0}, {"order": "spins opposed in all of the Ce–Ce pairs at 4.40 Å, half at 4.83 Å, half at 5.36 Å, all at 5.48 Å and none at 7.03 Å", "energy_meV_per_magnetic_atom": 0.4}, {"order": "spins opposed in none of the Ce–Ce pairs at 4.40 Å, none at 4.83 Å, all at 5.36 Å, none at 5.48 Å and none at 7.03 Å", "energy_meV_per_magnetic_atom": 1.1}, {"order": "spins opposed in none of the Ce–Ce pairs at 4.40 Å, none at 4.83 Å, none at 5.36 Å, all at 5.48 Å and all at 7.03 Å", "energy_meV_per_magnetic_atom": 4.2}, {"order": "the ground state's order (spins opposed in none of the Ce–Ce pairs at 4.40 Å, all at 4.83 Å, all at 5.36 Å, all at 5.48 Å and all at 7.03 Å)", "energy_meV_per_magnetic_atom": 5.5}]}, "ground_state": {"method": "r²SCAN+U", "program": "dft", "energy_above_hull_meV_per_atom": 15}, "notes_on_the_results": {"notes": ["By their coarse meshes of k-points, the list's energies can be several meV off.", "The magnetic order is undecided, since the lowest states are too close to rank with confidence. One of them has a net moment of 3.0 μB per formula unit, and the values are for another. Spins are parallel out to 4.36 Å, and opposed in all of the Ce–Ce pairs at 4.83 Å and in all at 5.37 Å. The spins form alternating (001) layers, 3.3 to 4.8 Å apart. The pairs that I bridges at over 140° are Ce–I–Ce at 7.00 Å (180°), all opposed.", "This is the lowest state found from 12 collinear starts. The list's distances and energies, per Ce, are from rougher runs with fewer k-points, on the structure to which parallel spins first relaxed. With the two compared states relaxed and with the full k-points, this state lies 0.3 meV per Ce below parallel spins. The order that is lowest in the list ends 0.7 meV per Ce above this one. The gap depends on the order: in r²SCAN+U and on the same k-points, another state, with a net moment of 3.0 μB per formula unit, has a gap that is 0.08 eV narrower. The list leaves out further states, from +2.2 up.", "Parallel spins gain 36 meV per Ce by a distortion that changes the crystal's symmetry, to which an opposed order led, and the comparison allows for that. Much of that gain may come from another filling of the f orbitals, and not from the atoms' moves.", "A distortion to a lower symmetry shifts atoms by up to 0.08 Å, which is averaged out in the structure that is given. Before that averaging, Ce has 3 Cl (1 at 2.90, 1 at 2.94 and 1 at 3.00 Å).", "The list is from before parallel spins gained 36 meV per Ce, so its differences hold much of that gain, and aren't couplings of the spins.", "The electrons with a U may settle in several states, and this is the lowest that a search found in this cell. The orbitals with a U have less symmetry than the starting structure, and the atoms were free to follow. The moment on Ce is the spin alone, without the orbital moment, which opposes the spin and is usually larger."]}}